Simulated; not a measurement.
{"formula": "LaYPd5Ga2", "space_group": "P4/mmm", "property": "optical response and colour of a metal", "method": {"name": "r²SCAN", "program": "dft", "known_error": "In our tests on 21 metals, its reflectance near 633 nm missed the measured one by 4 percentage points in the median, but by 19 to 28 in copper, TiN and AuAl₂, and in an earlier test by 38 in VN."}, "notes": ["The spectrum is that of independent particles, without local fields or spin–orbit coupling. The free electrons' damping isn't calculated, but taken as 0.1 eV. The transitions between bands are smeared by 0.1 eV, and their lifetimes, which would smooth peaks and dips, are left out.", "A reflectance is a flat surface's at normal incidence, and the colour is that of its mirror reflection in daylight. They and ε are means over polarisations. The film is free-standing and has that mean ε, and the sunlight is AM1.5G. The sphere is far smaller than the wavelength, and a value for a range is a mean over photon energy.", "r²SCAN misplaces the f levels of La, so the transitions from or to them are unreliable.", "The lowest plasmon is taken as the first energy at which ε₁ rises through zero with an ε₂ under 2, or under 5 if that zero is sharp. The strongest peak of energy loss can lie far higher. Over 8 eV ε₁ often grazes zero, so the plasmon can be many eV wide, and another zero could have counted. Its energy hasn't been tested against measurement."], "values": {"unscreened_plasma_energy_of_free_electrons_eV": 4.24, "least_unscreened_plasma_energy_over_polarisations_eV": 3.89, "polarisation_of_plasmon_and_onset": "across c", "lowest_plasmon_eV": 11.2, "interband_onset_eV": null, "reflectance_percent": {"450 nm": 42, "550 nm": 55, "633 nm": 59, "650 nm": 58}, "permittivity_at_633_nm": {"ε1": -4.5, "ε2": 21}, "interband_ε2": {"0.5 eV": 62, "0.75 eV": 37, "1 eV": 25, "1.25 eV": 21, "1.5 eV": 21, "2 eV": 20, "3 eV": 9.5, "5 eV": 7.0}, "plasmonic_quality_−ε1/ε2_at_633_nm": 0.21, "colour_CIELAB": {"L*": 79, "a*": -1, "b*": 13, "C*": 13}, "sunlight_absorbed_by_an_opaque_piece_percent": 42, "daylight_through_a_10_nm_film_percent": 29, "width_of_hyperbolic_range_eV": 0.0, "absorption_of_a_small_sphere_in_water_um2_per_um3": {"400 to 700 nm": 20, "700 to 1350 nm": 6.2}, "mean_interband_ε2_from_800_to_2500_nm": 31}, "structure": {"cell": {"a": 4.248, "c": 9.228}, "sites": [["La", "1a", 0, 0, 0], ["Y", "1b", 0, 0, 0.5], ["Pd", "1c", 0.5, 0.5, 0], ["Pd", "4i", 0, 0.5, 0.2297], ["Ga", "2h", 0.5, 0.5, 0.366]], "relaxed_in": "r²SCAN", "starting_structure": "a calculated one from the Alexandria database"}, "ground_state": {"method": "r²SCAN", "program": "dft", "energy_above_hull_meV_per_atom": 73, "magnetic_order": "none"}, "notes_on_the_results": {"notes": ["The free electrons' plasma energy is 4.24 eV (4.4 across c and 3.9 along c). The plasmon is given for light polarised across c, where the crystal conducts best. That polarisation's ε₁ first rises through zero at 1.43 eV, but with an ε₂ of 18 that is too damped to count as a plasmon. The lowest zero that is sharp, or has little loss, is the plasmon at 11.20 eV.", "For light polarised across c, the ε₂ of the transitions between bands is already over 1 at 0.3 eV, the lowest energy that is looked at, so no onset is given. A clear window, in which it stays under 1 just above the plasmon, is looked for only where the plasmon lies under 5 eV.", "At 633 nm, depending on the polarisation, it reflects 57% across c and 62% along c, a contrast of 5 points.", "The absorption of a small sphere of it in water has no strong, clear peak between 0.5 and 5 eV, but rises to 70 μm² per μm³ by 5 eV. The sphere's plasmon needs ε₁ near −3.5 and a small ε₂.", "From 2.62 eV to 3.21 eV, ε₁ is negative for one polarisation and positive for another, and that is the widest of several such stretches. But to count as hyperbolic it has to be larger in size than ε₂ in both, and no such range is 0.05 eV wide. Within that stretch it comes nearest at 2.92 eV, where ε is −1.3 + 11i across c and 3.1 + 8.3i along c."]}, "run_times": {"this_property": ["r²SCAN single point with independent-particle optics (9 atoms, 384 k-points, 192-point k-mesh for the optics, 162 bands, k·p interpolation between the k-points): 1.8 min on 4 vCPUs (AMD EPYC)."]}}